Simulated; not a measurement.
{"formula": "TiNiGe", "space_group": "Pnma", "property": "orbital make-up of the electronic states", "method": {"name": "r²SCAN, with Löwdin's projections of the states", "program": "our DFT code", "known_error": "In our tests on 61 crystals, our DFT code and VASP agreed within 0.05 eV on a centre and 1 point on a share nine times in ten, but another choice of orbitals often changes a share by 10 to 60% of itself, and typically moves a centre by 0.1 eV, or by 0.3 for an early metal's d and 0.7 for a metal's p."}, "notes": ["Our DFT code projects the states on free atoms' orbitals, made orthogonal by Löwdin's method, and our own script averages over energy, so counts and shares are approximate.", "A shell's centre is the mean energy of the middle 80% of its filled states, over all its element's atoms, and its marks are the means around their 10% and 90% points. Its count includes its share of the bonds, so a formally empty shell has one too.", "Energies are from the Fermi level, and states are counted down to −12 eV, or −17 for Ti 3d, Ge 4s and Ge 4p. A shell may have gaps between its marks, so its centre is a mean and needn't be a level. Weight in a distant band can pull a mark far out, and the centre too.", "Densities of states are of both spins, and are converged to about 5%, except beside narrow peaks and in dips. Those at the Fermi level are averaged over about 0.1 eV, so beside a steep edge they take in its tail.", "The rest of the states lies in shells that aren't named, such as most elements' outer s, or in no orbital, as between the atoms. Most metals' empty p shells aren't projected on, so their neighbours' counts and shares take in part of that weight.", "The remaining notes are on the crystal's structure and ground state.", "A real form can lie above another if it is made at high pressure or temperature. DFT can also misrank two forms, as r²SCAN puts rutile above anatase, and hcp Co above bcc."], "values": {"filled_shells": {"Ti 3d": {"electrons_per_atom": 2.9, "centre_eV": -1.99, "lower_mark_eV": -5.5, "upper_mark_eV": -0.4}, "Ni 3d": {"electrons_per_atom": 8.9, "centre_eV": -2.36, "lower_mark_eV": -3.9, "upper_mark_eV": -1.0}, "Ge 4s": {"electrons_per_atom": 1.4, "centre_eV": -9.65, "lower_mark_eV": -10.9, "upper_mark_eV": -6.1}, "Ge 4p": {"electrons_per_atom": 3.3, "centre_eV": -3.7, "lower_mark_eV": -5.8, "upper_mark_eV": -1.2}}, "states_at_the_fermi_level_per_eV_per_atom": 0.12, "mean_states_per_eV_per_atom_in_ranges_from_the_fermi_level": {"−1.5 to 0 eV": 0.73, "−0.3 to 0 eV": 0.3, "0 to 0.3 eV": 0.47, "0 to 1.5 eV": 0.77}, "shares_at_the_fermi_level_percent": {"Ti 3d": 62, "Ni 3d": 27, "Ge 4p": 7, "the rest": 4}, "states_at_the_fermi_level_per_eV_per_atom_of_its_element": {"Ti 3d": 0.22, "Ni 3d": 0.095, "Ge 4s": 0.001, "Ge 4p": 0.025}}, "structure": {"cell": {"a": 6.231, "b": 3.723, "c": 7.092}, "sites": [["Ti", "4c", 0.0246, 0.25, 0.1874], ["Ni", "4c", 0.1374, 0.25, 0.56], ["Ge", "4c", 0.2575, 0.25, 0.8796]], "relaxed_in": "r²SCAN", "starting_structure": "a calculated one from the Materials Project"}, "ground_state": {"method": "r²SCAN", "program": "our DFT code", "energy_above_hull_meV_per_atom": 48, "magnetic_order": "none"}, "notes_on_the_results": {"notes": ["Within 1.5 eV of the Fermi level the density of states, per eV and atom and averaged over about 0.1 eV, is highest (1.25) at +1.45 eV. Within 1.5 eV of the Fermi level it is lowest (0.12) at the Fermi level.", "The remaining notes are on the crystal's structure and ground state.", "The crystal lies 48 meV per atom above another structure of this formula, one built by analogy with a form of TiPtGe, in space group F-43m."]}, "run_times": {"this_property": ["Our DFT code, r²SCAN single point with density of states (12 atoms, 300 k-points, 1,980-point k-mesh for the density of states): 35 s on 16 vCPUs (AMD EPYC)."]}}